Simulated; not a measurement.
{"formula": "SrLa3Au4", "space_group": "P4/mmm", "property": "Mössbauer parameters", "of": {"nucleus": "197Au"}, "method": {"name": "r²SCAN", "program": "dft", "known_error": "Those of linear gold(I) were 11 to 38% too small, and those of square-planar gold(III) up to 1.9 mm/s off, most of all where the measured one is near zero."}, "notes": ["Spin–orbit coupling is left out, which can move the gradients at and beside Au. In our tests it moved some heavy elements' by next to nothing, and Bi's in Bi₂Se₃ by over half.", "The line was fitted to shifts from −1.47 to +2.45 mm/s, so one outside that range may be further off."], "structure": {"cell": {"a": 5.35, "c": 7.538}, "sites": [["Sr", "1a", 0, 0, 0], ["La", "1b", 0, 0, 0.5], ["La", "1c", 0.5, 0.5, 0], ["La", "1d", 0.5, 0.5, 0.5], ["Au", "4i", 0, 0.5, 0.2604]], "relaxed_in": "r²SCAN", "starting_structure": "a calculated one from the Alexandria database"}, "values": {"sites": {"Au": {"isomer_shift_mm_per_s": null, "quadrupole_splitting_mm_per_s": 0.38, "Vzz_1e21_V_per_m2": 3.41, "asymmetry": 0.59, "Vzz_axis": "at right angles to c"}}}, "ground_state": {"method": "r²SCAN", "program": "dft", "energy_above_hull_meV_per_atom": 55, "magnetic_order": "none"}, "notes_on_the_results": {"notes": ["The parameters are for atoms at rest. Velocities are for the γ ray of 77.3 keV. The splitting has the sign of eQVzz, for the ground level's tabulated quadrupole moment Q of +547 mb (Stone, IAEA, INDC(NDS)-0833, 2021).", "At Au the isomer shift comes out as +6.75 mm/s.", "By Löwdin's projections in the DFT code, Au's d orbitals hold 9.62 electrons, and dxy + dx²−y² − (dxz + dyz)/2 − dz² is −0.01, with z along the axis of Vzz. These counts move charge from anions to cations, so they compare only between sites with like neighbours, and to about 0.03 electron. A positive imbalance makes Vzz more positive, but uneven p orbitals, which aren't counted, often outweigh it.", "The isomer shift is against a source in Pt, from the density at the nucleus by a straight line that is fitted to the measured shifts of 12 sites. It misses those by nearly a fifth of their range, so the shift isn't given as a value."]}, "run_times": {"this_property": ["r²SCAN single point with electric field gradients (8 atoms, 1,792 k-points): 85 s on 4 vCPUs (Intel Xeon).", "r²SCAN single point with electric field gradients on a coarser k-mesh as a check (8 atoms, 864 k-points): 2.2 min on 4 vCPUs (Intel Xeon).", "r²SCAN single point (8 atoms, 392 k-points): 18 s on 4 vCPUs (AMD EPYC).", "Together these used 16 vCPU-minutes."]}}